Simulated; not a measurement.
{"formula": "Pd8As2S", "space_group": "C2/m", "property": "optical response and colour of a metal", "method": {"name": "r²SCAN", "program": "dft", "known_error": "In our tests on 21 metals, its reflectance near 633 nm missed the measured one by 4 percentage points in the median, but by 19 to 28 in copper, TiN and AuAl₂, and in an earlier test by 38 in VN."}, "notes": ["The spectrum is that of independent particles, without local fields or spin–orbit coupling. The free electrons' damping isn't calculated, but taken as 0.1 eV. The transitions between bands are smeared by 0.1 eV, and their lifetimes, which would smooth peaks and dips, are left out.", "A reflectance is a flat surface's at normal incidence, and the colour is that of its mirror reflection in daylight. They and ε are means over polarisations. The film is free-standing and has that mean ε, and the sunlight is AM1.5G. The sphere is far smaller than the wavelength, and a value for a range is a mean over photon energy.", "The lowest plasmon is taken as the first energy at which ε₁ rises through zero with an ε₂ under 2, or under 5 if that zero is sharp. The strongest peak of energy loss can lie far higher. Over 8 eV ε₁ often grazes zero, so the plasmon can be many eV wide, and another zero could have counted. Its energy hasn't been tested against measurement."], "values": {"unscreened_plasma_energy_of_free_electrons_eV": 3.58, "least_unscreened_plasma_energy_over_polarisations_eV": 2.72, "polarisation_of_plasmon_and_onset": "in the direction in which the crystal conducts best", "lowest_plasmon_eV": 16.04, "interband_onset_eV": null, "reflectance_percent": {"450 nm": 49, "550 nm": 48, "633 nm": 50, "650 nm": 51}, "permittivity_at_633_nm": {"ε1": -0.21, "ε2": 15}, "interband_ε2": {"0.5 eV": 61, "0.75 eV": 46, "1 eV": 33, "1.25 eV": 30, "1.5 eV": 23, "2 eV": 15, "3 eV": 13, "5 eV": 6.2}, "plasmonic_quality_−ε1/ε2_at_633_nm": 0.01, "colour_CIELAB": {"L*": 75, "a*": 1, "b*": -1, "C*": 1}, "sunlight_absorbed_by_an_opaque_piece_percent": 43, "daylight_through_a_10_nm_film_percent": 28, "width_of_hyperbolic_range_eV": 0.0, "absorption_of_a_small_sphere_in_water_um2_per_um3": {"400 to 700 nm": 17, "700 to 1350 nm": 5.6}, "mean_interband_ε2_from_800_to_2500_nm": 37}, "structure": {"cell": {"a": 14.743, "b": 4.08, "c": 5.968, "beta": 110.09}, "sites": [["Pd", "4i", 0.0888, 0, 0.4458], ["Pd", "4i", 0.1716, 0, 0.9673], ["Pd", "4i", 0.2978, 0, 0.688], ["Pd", "4i", 0.4677, 0, 0.2005], ["As", "4i", 0.3241, 0, 0.3127], ["S", "2a", 0, 0, 0]], "relaxed_in": "r²SCAN", "starting_structure": "a calculated one from the Alexandria database"}, "ground_state": {"method": "r²SCAN", "program": "dft", "energy_above_hull_meV_per_atom": 72, "magnetic_order": "none"}, "notes_on_the_results": {"notes": ["The free electrons' plasma energy is 3.58 eV (4.0 at 12° from c, 3.9 along b and 2.7 at 32° from a). The plasmon is given for light polarised in the direction in which the crystal conducts best. That polarisation's ε₁ first rises through zero at 2.52 eV, but with an ε₂ of 14 that is too damped to count as a plasmon. The lowest zero that is sharp, or has little loss, is the plasmon at 16.04 eV.", "For light polarised in the direction in which the crystal conducts best, the ε₂ of the transitions between bands is already over 1 at 0.3 eV, the lowest energy that is looked at, so no onset is given. A clear window, in which it stays under 1 just above the plasmon, is looked for only where the plasmon lies under 5 eV.", "At 633 nm, by axis, ε is −1.7 + 17i at 5° from c, −0.73 + 13i along b and 1.8 + 16i nearly perpendicular to the bc plane. Depending on the polarisation, the reflectance runs from 48 to 53%, a contrast of 5 points.", "The absorption of a small sphere of it in water has no strong, clear peak between 0.5 and 5 eV, but rises to 72 μm² per μm³ by 5 eV. The sphere's plasmon needs ε₁ near −3.5 and a small ε₂.", "From 1.87 eV to 3.17 eV, ε₁ is negative for one polarisation and positive for another, and that is the widest of several such stretches. But to count as hyperbolic it has to be larger in size than ε₂ in both, and no such range is 0.05 eV wide. Within that stretch it comes nearest at 2.59 eV, where ε is −1.9 + 17i nearly perpendicular to the bc plane and 1.7 + 15i along b."]}, "run_times": {"this_property": ["r²SCAN single point with independent-particle optics (11 atoms, 384 k-points, 183 bands, k·p interpolation between the k-points): 3.5 min on 16 vCPUs (Intel Xeon)."]}}